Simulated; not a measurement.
{"reaction": "Ir(thd)(C2H4)2 → Ir(thd)(C2H4) + C2H4", "what": "Loss of C2H4 from bis(ethylene)(2,2,6,6-tetramethyl-3,5-heptanedionato)iridium as a neutral molecule, in the gas", "ligands": {"thd": "2,2,6,6-tetramethyl-3,5-heptanedionato", "C2H4": "ethylene"}, "about": "Each species is calculated as one uncharged molecule in vacuum, in its lowest form found, whatever its form in a real solid, liquid or vapour. Molecules are chosen to fill series, and some have never been made.", "series": ["Loss of C2H4 from Ir(C2H4)2Z as a neutral molecule, in the gas"], "method": {"program": "The DFT code, in Gaussian basis sets, with all electrons and scalar relativity (X2C).", "structures": "Shapes, conformers and spins were searched with the learned potential OrbMol-v2. The lowest few of each spin were then relaxed in PBE0-D3(BJ), which also gave the harmonic vibrations. That used x2c-TZVPPall on C and H, and the energies' basis on other atoms.", "energies": "Single points on those structures, each with a search for lower electronic states, in x2c-TZVPPall (quadruple zeta from K on) with added diffuse functions, and with no counterpoise correction. Open shells are unrestricted, and so is a singlet where that lowers it. Each species has the spin that is lowest in ωB97M-V, which is the main method. ωB97M(2) is a double hybrid. Its second-order term can fail badly for a partly filled d shell, above all in the first row.", "thermal_terms": "An ideal gas at 1 bar, of rigid rotors with PBE0-D3(BJ)'s unscaled harmonic vibrations. The entropy of modes under about 100 cm⁻¹ is damped by Grimme's formula. Only one conformer counts, so entropies and free energies of floppy molecules are rough. All the methods share these terms, and the spin–orbit shift.", "charges_and_bond_orders": "Intrinsic charges and spin populations come from the DFT code's own form of intrinsic atomic orbitals, and bond orders are Wiberg–Mayer indices in similar orbitals.", "spin_orbit_coupling": "Its shift is that of self-consistent two-component PBE0, in a triple-zeta basis with spin–orbit core potentials on heavy atoms. A light degenerate radical has its first-order lowering instead, and a free F, Cl or Br atom has its hydride's shift plus that lowering (an atom's from the DFT code's built-in PBE atom)."}, "check_against_measurements": "This reaction counts as unchecked, as the check had too few cases like it. On 25 measured binding enthalpies of neutral ligands (mostly CO on transition metals, and amines and ethers on group 13), ωB97M-V is off by a mean of 13 kJ/mol (12%), and misses the marks that were set beforehand.", "check_of_the_search": "Of 139 random reactions that were searched again, with 2.5 times the effort and other random starts, 0 of 263 species and 2 of 32 saddles came out over 4 kJ/mol lower. The largest fall in a barrier was 41 kJ/mol (13%). The reaction enthalpies moved by a mean of 0.1 kJ/mol (0.04%). That leaves out 1 whose repeat hadn't ended.", "products_less_reactants": {"enthalpy_at_298_K_kJ_per_mol": {"ωB97M-V": 227.4, "PBE0-D3(BJ)": 238.8, "r²SCAN-D4": 242.5, "ωB97M(2)": 247.3}, "agreement": "The 4 values agree on its sign. They span 20 kJ/mol, or 9% of ωB97M-V's.", "its_parts_kJ_per_mol": {"ωB97M-V electronic energy": 243.5, "spin–orbit shift": -7.4, "PBE0-D3(BJ) zero-point energy": -12.7, "heating to 298 K": 4.0}, "PBE0-D3(BJ)_entropy_at_298_K_J_per_mol_K": 187, "ωB97M-V_Gibbs_energy_at_1_bar_kJ_per_mol": {"298 K": 172, "500 K": 134, "700 K": 97}, "D3(BJ)_dispersion's_part_of_PBE0's_value_kJ_per_mol": 17.7}, "the_broken_bond_in_PBE0-D3(BJ)": {"ligand": "C2H4", "binds": "by 2 of its 2 possible donor atoms", "distances_Å": {"Ir–C": [2.089, 2.09]}, "sum_of_those_bonds'_orders": 1.25, "ligand's_intrinsic_charge_e": -0.16, "ligand's_Bader_charge_e": -0.12, "electronic_energy_to_part_the_unrelaxed_fragments_kJ_per_mol": 321, "their_relaxation_afterwards_kJ_per_mol": {"the rest": -17, "the ligand": -48}}, "ceilings_on_the_rate": {"method": "A rough ceiling, as no path was searched: the equilibrium constant, times the rate at which the two products would rejoin if every collision of hard spheres 5 Å across did so, and at most kT/h. A barrier to rejoining, a change of spin or the need to line up makes the real rate lower, perhaps by powers of ten. It's the forward rate alone, in the high-pressure limit, so a small molecule at a reactor's pressure can be far slower, and a surface far faster. The rates aren't checked against measurements, and an error of 10 kJ/mol changes one 8-fold at 300 °C. The methods share their entropies, whose error can be tenfold too, and isn't in the spread.", "200 °C": {"log10_of_the_rate_per_s": {"ωB97M-V": -5.4, "PBE0-D3(BJ)": -6.7, "r²SCAN-D4": -7.1, "ωB97M(2)": -7.6}, "spread_across_methods_in_powers_of_ten": 2.2, "in_ωB97M-V": {"set_by": "the products' parting", "ΔH_kJ_per_mol": 226, "log10_of_the_prefactor_of_exp(−ΔH/RT)_per_s": 19.5}}, "300 °C": {"log10_of_the_rate_per_s": {"ωB97M-V": -1.1, "PBE0-D3(BJ)": -2.2, "r²SCAN-D4": -2.5, "ωB97M(2)": -2.9}, "spread_across_methods_in_powers_of_ten": 1.8, "in_ωB97M-V": {"set_by": "the products' parting", "ΔH_kJ_per_mol": 225, "log10_of_the_prefactor_of_exp(−ΔH/RT)_per_s": 19.4}}, "400 °C": {"log10_of_the_rate_per_s": {"ωB97M-V": 1.9, "PBE0-D3(BJ)": 1.0, "r²SCAN-D4": 0.7, "ωB97M(2)": 0.4}, "spread_across_methods_in_powers_of_ten": 1.5, "in_ωB97M-V": {"set_by": "the products' parting", "ΔH_kJ_per_mol": 224, "log10_of_the_prefactor_of_exp(−ΔH/RT)_per_s": 19.3}}}, "species": [{"species": "Ir(thd)(C2H4)2", "name": "bis(ethylene)(2,2,6,6-tetramethyl-3,5-heptanedionato)iridium", "formula": "C15H27IrO2", "spin": "singlet", "spins_tried": ["singlet", "triplet"], "starts_relaxed": {"by the learned potential": 62, "by DFT, until clearly higher": 4}, "in_PBE0-D3(BJ)": {"bonds_to_the_centre": [{"ligand": "thd", "count": 1, "binds": "by 2 of its 2 possible donor atoms", "distances_Å": {"Ir–O": [2.026, 2.027]}, "sum_of_those_bonds'_orders": 0.75, "ligand's_intrinsic_charge_e": -0.45}, {"ligand": "C2H4", "count": 2, "binds": "by 2 of its 2 possible donor atoms", "distances_Å": {"Ir–C": [2.089, 2.09]}, "sum_of_those_bonds'_orders": 1.25, "ligand's_intrinsic_charge_e": -0.16}], "angles_degrees": {"C2H4–Ir–C2H4": [97], "C2H4–Ir–O": [86, 177], "O–Ir–O": [91]}, "centre's_charge_e": {"intrinsic": 0.78, "Bader": 0.82}, "dipole_moment_D": 2.69, "highest_filled_level_eV": -5.7, "orbital_gap_eV": 4.3, "zero_point_energy_kJ_per_mol": 1032.3, "entropy_at_298_K_J_per_mol_K": 622, "strongest_harmonic_infrared_bands_[cm⁻¹,km/mol]": [[1454, 128], [1575, 498], [1617, 478], [3048, 142], [3124, 187]], "atoms_Å": "Ir 0.000 0.000 0.000; C -0.506 -4.325 -1.811; C -1.824 -3.577 -1.595; C -2.774 -3.896 -2.742; C -2.457 -4.028 -0.275; C -1.497 -2.092 -1.462; O -0.688 -1.836 -0.515; C -2.063 -1.149 -2.321; C -1.848 0.229 -2.298; C -2.536 1.152 -3.301; C -3.455 0.425 -4.272; C -3.351 2.175 -2.504; C -1.438 1.874 -4.088; O -1.092 0.846 -1.483; H -0.031 -4.022 -2.747; H -0.696 -5.400 -1.860; H 0.188 -4.130 -0.995; H -2.358 -3.604 -3.708; H -3.742 -3.406 -2.618; H -2.951 -4.972 -2.771; H -1.789 -3.829 0.562; H -2.662 -5.100 -0.312; H -3.401 -3.508 -0.095; H -2.732 -1.522 -3.075; H -4.266 -0.093 -3.756; H -2.913 -0.300 -4.883; H -3.907 1.153 -4.949; H -2.713 2.723 -1.813; H -4.141 1.686 -1.930; H -3.818 2.886 -3.188; H -0.775 2.418 -3.417; H -1.890 2.583 -4.785; H -0.839 1.166 -4.665; C 1.565 -0.993 0.965; C 0.484 -0.838 1.852; H 1.731 -1.951 0.481; H 2.461 -0.393 1.083; H 0.539 -0.117 2.661; H -0.177 -1.678 2.046; C 1.150 1.745 -0.020; C 0.068 1.900 0.867; H 2.156 1.614 0.362; H 1.102 2.193 -1.009; H -0.805 2.467 0.556; H 0.234 1.890 1.939"}}, {"species": "Ir(thd)(C2H4)", "name": "(ethylene)(2,2,6,6-tetramethyl-3,5-heptanedionato)iridium", "formula": "C13H23IrO2", "spin": "singlet", "spins_tried": ["singlet", "triplet"], "starts_relaxed": {"by the learned potential": 54, "by DFT, until clearly higher": 4}, "in_PBE0-D3(BJ)": {"bonds_to_the_centre": [{"ligand": "thd", "count": 1, "binds": "by 2 of its 2 possible donor atoms", "distances_Å": {"Ir–O": [1.917, 2.004]}, "sum_of_those_bonds'_orders": 1.1, "ligand's_intrinsic_charge_e": -0.37}, {"ligand": "C2H4", "count": 1, "binds": "by 2 of its 2 possible donor atoms", "distances_Å": {"Ir–C": [2.079, 2.079]}, "sum_of_those_bonds'_orders": 1.29, "ligand's_intrinsic_charge_e": -0.24}], "angles_degrees": {"C2H4–Ir–O": [92, 174], "O–Ir–O": [93]}, "centre's_charge_e": {"intrinsic": 0.61, "Bader": 0.73}, "dipole_moment_D": 2.46, "highest_filled_level_eV": -5.45, "orbital_gap_eV": 3.76, "zero_point_energy_kJ_per_mol": 885.4, "entropy_at_298_K_J_per_mol_K": 590, "strongest_harmonic_infrared_bands_[cm⁻¹,km/mol]": [[1456, 85], [1566, 354], [1586, 309], [3049, 141], [3124, 173]], "atoms_Å": "Ir 0.000 0.000 0.000; C 2.460 4.061 2.717; C 1.293 3.083 2.697; C -0.023 3.867 2.694; C 1.357 2.196 3.944; C 1.286 2.167 1.479; O 0.313 1.346 1.452; C 2.276 2.247 0.499; C 2.364 1.463 -0.647; C 3.493 1.635 -1.660; C 2.863 1.977 -3.014; C 4.240 0.302 -1.763; C 4.477 2.731 -1.275; O 1.550 0.539 -0.991; H 3.422 3.546 2.741; H 2.445 4.730 1.854; H 2.394 4.679 3.614; H -0.876 3.190 2.692; H -0.078 4.498 3.584; H -0.093 4.512 1.815; H 2.289 1.627 3.973; H 0.525 1.492 3.962; H 1.310 2.816 4.841; H 3.045 2.984 0.640; H 3.645 2.074 -3.769; H 2.318 2.922 -2.964; H 2.170 1.198 -3.328; H 3.566 -0.500 -2.061; H 4.694 0.032 -0.807; H 5.036 0.383 -2.507; H 5.252 2.797 -2.041; H 4.970 2.521 -0.324; H 3.994 3.708 -1.210; C -0.077 -1.843 -0.958; C -0.858 -0.901 -1.666; H 0.895 -2.145 -1.336; H -0.566 -2.605 -0.354; H -1.943 -0.944 -1.605; H -0.491 -0.470 -2.593"}}, {"species": "C2H4", "name": "ethylene", "formula": "C2H4", "smiles": "C=C", "spin": "singlet"}], "run_times": ["search over shapes, conformers and spins, with the learned potential OrbMol-v2, 3 runs (6 to 45 atoms): 14 to 961 s each on 4 vCPUs (AMD EPYC).", "PBE0-D3(BJ) relaxations and vibrations, in the DFT code (45 atoms): 888 s on 32 vCPUs (AMD EPYC).", "single points in four functionals, with PBE0's charges and bond orders, in the DFT code (45 atoms): 304 s on 32 vCPUs (AMD EPYC).", "PBE0-D3(BJ) relaxations and vibrations, in the DFT code (39 atoms): 1,799 s on 16 vCPUs (AMD EPYC).", "single points in four functionals, with PBE0's charges and bond orders, in the DFT code (39 atoms): 1,029 s on 16 vCPUs (AMD EPYC).", "PBE0-D3(BJ) relaxations and vibrations, in the DFT code (6 atoms): 10 s on 4 vCPUs (AMD EPYC).", "single points in four functionals, with PBE0's charges and bond orders, in the DFT code (6 atoms): 17 s on 4 vCPUs (AMD EPYC).", "PBE0 single points without and with spin–orbit coupling, in the DFT code, 2 runs (39 to 45 atoms): 44 to 65 s each on 16 vCPUs (AMD EPYC).", "PBE0 single points without and with spin–orbit coupling, in the DFT code (6 atoms): 3 s on 4 vCPUs (AMD EPYC).", "PBE0-D3(BJ) single points of the two unrelaxed fragments, in the DFT code (39 atoms): 99 s on 16 vCPUs (AMD EPYC)."]}